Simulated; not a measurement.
{"formula": "CsK2Ho(PO4)2", "space_group": "P-3m1", "property": "point defect", "of": {"defect": "K on Ho's site"}, "method": {"name": "HSE06 supercell at one k-point, with the atoms held where r²SCAN left them after a search in PBEsol, and corrected for its size", "program": "VASP 6.6.1, with our DFT code for the band gap and the permittivities, and pydefect 0.10.1 for the correction", "known_error": "This sort of defect wasn't checked systematically, but donors' levels deeper than 0.1 eV were 0.3 eV from measured ones on average, and anion vacancies' 0.5 eV; it binds localised holes less deeply than our study in r²SCAN, by up to 2 eV in the widest gaps."}, "notes": ["Charges from 0 to −2 were calculated, in a supercell of 56 atoms whose images lie 9.8 Å apart. There, at one mean-value k-point, away from Γ, VASP relaxed seven defect structures with PBEsol, and then, with r²SCAN, the best at each charge that the defect held. A relaxation stops, often at its first step in the second functional, once it is predicted to gain under 4 meV more in the first or 8 meV in the second, and that gain is counted. One that runs out of steps may have up to 50 meV left. The size correction (after Kumagai and Oba) uses a static permittivity of 8.0 to 8.7 by axis.", "Only the nearest neighbours are listed, so longer bonds may be left out.", "The remaining notes are on the crystal's structure and ground state.", "Ho is calculated as trivalent, with its 4f electrons held in the core, so their moment and levels are left out. Its PAW file is pslibrary's, regenerated with an added f projector that was set by agreement with VASP.", "The gap in r²SCAN is usually too narrow, but the 4f levels that are left out, above all Pr's and Tb's, can really lie inside a wide gap, and make the real one narrower still."], "caution": "Some of these results are doubtful; see the notes after them.", "structure": {"cell": {"a": 5.651, "c": 7.955}, "sites": [["Cs", "1a", 0, 0, 0], ["K", "2d", "1/3", "2/3", 0.254], ["Ho", "1b", 0, 0, 0.5], ["P", "2d", "1/3", "2/3", 0.7313], ["O", "2d", "1/3", "2/3", 0.9214], ["O", "6i", 0.1849, 0.8151, 0.6624]], "relaxed_in": "r²SCAN", "starting_structure": "a measured one from the Crystallography Open Database"}, "values": {"host_band_gap_eV": 6.8, "stable_charges": [0, -1, -2], "further_charges_may_be_stable": true, "transition_levels": [{"charges": "0/-1", "above_valence_band_eV": null, "below_conduction_band_eV": null}, {"charges": "-1/-2", "above_valence_band_eV": 1.42, "below_conduction_band_eV": 5.38}]}, "ground_state": {"method": "r²SCAN", "program": "our DFT code", "energy_above_hull_meV_per_atom": 0, "magnetic_order_without_4f_moments": "none"}, "notes_on_the_results": {"notes": ["VASP then ran HSE06 on two of the defect's structures and on the perfect cell, with the atoms held. Those are the states that were stable in r²SCAN or might become so, and the hybrid hasn't tested any other charge. The valence-band top is the perfect cell's highest level, moved by r²SCAN's step from its k-point to the true top, and the gap of 6.8 eV is HSE06's by our DFT code. The 4f electrons of Ho are held in the core, so any band edge, level or trapping that they would bring is left out.", "As the Fermi level rises through the gap, the defect's charge goes from 0 to −1, then −2. (0/−1) isn't settled: at a charge of 0, a further hole may well be held like the one before it, but this method can't show by how much. (−1/−2) lies 1.42 eV above the valence-band top and 5.38 eV below the conduction-band bottom. It isn't known whether the defect can turn positive.", "Counting from the valence-band top, the study from r²SCAN's energies, in the same gap, has (0/−1) not settled; (−1/−2) at 2.35 eV. That study's energy at a charge of −1 isn't plain r²SCAN's, whose self-interaction tends to spread a carrier. The trapped hole's energy is taken from its orbital, as calculated in the same structure without that carrier.", "At a charge of −2, it has 6 O at 2.47 to 2.57 Å, where Ho had 6 O at 2.22 Å. At a charge of −1, with one unpaired electron and 82% of the atoms' spin on two O, it has 6 O at 2.55 to 2.63 Å, where Ho had 6 O at 2.22 Å, and 2 O atoms have moved 0.6 to 0.7 Å away from the defect's site.", "With self-interaction taken out, the study in r²SCAN traps a hole 2.35 eV from the valence-band top, at a charge of −1. Methods can differ by half an eV or more on such a carrier, even on one structure.", "At a charge of −2 at least one starting structure didn't settle, or rearranged the whole cell, and is left out.", "HSE06 often makes so wide a gap too narrow, by a few tenths of an eV or, in the widest, by over 2 eV, so levels may lie further from one edge or both than is given, and one just inside the true gap may be missed."]}, "run_times": {"this_property": ["Our DFT code, r²SCAN single point (14 atoms, 48 k-points): 7 s on 4 vCPUs (AMD EPYC).", "Our DFT code, HSE06 single point with band energies (14 atoms, 36 k-points, bands at 1 k-point): 33 s on 16 vCPUs (AMD EPYC).", "Our DFT code, r²SCAN single point with band energies (14 atoms, 100 k-points, bands at 4 k-points): 12 s on 4 vCPUs (AMD EPYC).", "Our DFT code, r²SCAN DFPT Γ-point phonons, permittivity and Born charges with their ground state (14 atoms, 48 k-points): 2.5 min on 16 vCPUs (AMD EPYC).", "pydefect, finite-size charge corrections, 13 runs: 2 to 3 s each on 4 vCPUs, summing to 32 s.", "Its runs, timed or not, include those on the perfect crystal, and the semilocal search for the defect's structures."]}}